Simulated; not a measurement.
{"formula": "Li3Ni(BO3)2", "space_group": "P-1", "property": "refractive index and optical absorption", "method": {"name": "r²SCAN+U by independent particles, moved to HSE06's gap, without excitons, local fields, phonons or spin–orbit coupling", "program": "dft", "known_error": "We have no test on magnets, and in our tests on 54 other crystals with direct gaps over 1.2 eV, it missed the refractive index measured below the gap by 3% on average."}, "notes": ["In a magnet one shift for all transitions is crude, and those within an ion's own shell, which colour many such crystals, are missing.", "The onsets share the error of HSE06's gap. In our tests on 44 magnetic insulators of 3d metals, HSE06 missed the measured gap, mostly an edge of absorption, by 0.7 eV on average, and was usually too wide.", "The remaining notes are on the crystal's structure and ground state.", "In our tests on oxides, the gap in r²SCAN with a U missed measured ones by 0.5 eV on average, and was about as often too wide as too narrow.", "r²SCAN+U can choose the wrong magnetic order, or give one to a crystal that really has none."], "structure": {"cell": {"a": 4.913, "b": 6.236, "c": 7.928, "alpha": 74.4, "beta": 89.25, "gamma": 89.57}, "sites": [["Li", "2i", 0.1725, 0.2609, 0.389], ["Li", "2i", 0.1776, 0.9612, 0.738], ["Li", "2i", 0.3227, 0.1012, 0.0716], ["Ni", "2i", 0.345, 0.4452, 0.7237], ["B", "2i", 0.1663, 0.6774, 0.0904], ["B", "2i", 0.3392, 0.8295, 0.427], ["O", "2i", 0.1178, 0.3305, 0.9088], ["O", "2i", 0.2066, 0.9939, 0.3139], ["O", "2i", 0.2195, 0.7193, 0.5874], ["O", "2i", 0.2966, 0.8372, 0.9697], ["O", "2i", 0.297, 0.5187, 0.2214], ["O", "2i", 0.3887, 0.2268, 0.6014]], "relaxed_in": "r²SCAN+U (U = 2.4 eV on Ni)", "starting_structure": "a calculated one from the Alexandria database"}, "values": {"refractive_index_at_long_wavelengths": 1.83, "electronic_permittivity": 3.34, "refractive_index_at_589_nm": 1.94, "refractive_index_at_589_nm_by_polarisation": {"at 37° from b": 1.72, "at 55° from a": 1.95, "at 37° from a": 2.13}, "birefringence_at_long_wavelengths": 0.29, "birefringence_at_589_nm": 0.416, "abbe_number": 7.0, "onset_of_direct_absorption_at_1_per_μm_eV": 3.04, "onset_above_band_gap_eV": 0.0, "onset_of_direct_absorption_at_10_per_μm_eV": 3.07, "direct_absorption_at_589_nm_per_μm": 0, "efficiency_of_an_ideal_solar_cell_0.5_μm_thick_by_direct_absorption_percent": 4.2}, "ground_state": {"method": "r²SCAN+U", "program": "dft", "energy_above_hull_meV_per_atom": 79, "magnetic_order": "antiferromagnetic"}, "notes_on_the_results": {"notes": ["Every transition is moved up by 1.30 eV, which makes the least direct gap 3.04 eV, as in HSE06. That is also its band gap, to within 0.02 eV.", "The transition across r²SCAN+U's least direct gap is weak: its Kane energy 2|p|²/m is 0.14 eV, as a mean over polarisations. That is summed over the 2 transitions within about 0.03 eV of the lowest. No transition at that point up to 3.0 eV higher has a mean Kane energy of 1 eV. But absorption is strong just above that gap, so the transition across the least direct gap doesn't describe the edge.", "The polarisations' onsets lie close together: their spread, from where one reaches 1 per μm to where all do, is 0.07 eV.", "Up to 10 eV, the mean ε₂, smoothed by 0.1 eV, has peaks of 3.4 at 3.3 eV and 2.0 at 5.6 eV.", "Sunlight (AM1.5G) offers 1.7 mA/cm² above the band gap of 3.03 eV, of which a film 500 nm thick on a mirror, with no reflection at its front, absorbs 1.7. With only the radiative loss of a perfect absorber with that gap, a film's efficiency would be 4.2%."]}, "run_times": {"this_property": ["HSE06 single point with band energies (48 atoms, 3×3×3 k-mesh, bands at 7 k-points, spin-polarised): 1.9 min on 32 vCPUs (Intel Xeon).", "r²SCAN+U single point with independent-particle optics (48 atoms, 96 k-points, 273 bands, k·p interpolation between the k-points, spin-polarised): 7.1 min on 16 vCPUs (Intel Xeon).", "r²SCAN+U single point with independent-particle optics (48 atoms, 96 k-points, 1 k-point for the optics, 82 empty bands, spin-polarised): 2.5 min on 16 vCPUs (Intel Xeon).", "Together these used 3.6 vCPU-hours."]}}